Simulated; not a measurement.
{"material": "amorphous SiO₂/largely crystalline HfO₂ with an oxide layer of 50% Be and 50% Nb", "family": "dipole layers between amorphous silica and largely crystalline hafnia", "design": {"dopant": "Nb", "codopant": "Be", "share": 50}, "added_cations_1e14_per_cm2": {"Be": 3.63, "Nb": 3.63}, "method": "Learned potentials made this structure. NEP89 quenched the two films, and PET-MAD relaxed them, and then, with every mass set to 25 u, melted the middle of the stack at 5000 K, held it at 3200 K for 4.5 ps, cooled it to 1400 K in 9 ps and then to 100 K, and relaxed it. r²SCAN at 500 eV (PAW, Γ point, dipole correction) then relaxed it for up to 12 steps, towards 0.12 eV/Å. Atoms tagged 0 stayed where the potentials put them, and those tagged 2 moved as one body. The undoped stacks' and crystalline oxides' values were calculated beforehand in the DFT code, with the same PAW files. A threshold shift is the vacuum step of a blank, which is the same stack with a layer of HfO₂, less this stack's.", "check_against_measurements": "This method missed its check: for six elements, differences between mean shifts were 0.32 V off, where 0.25 was allowed and predicting no change gives 0.44. That supports a large change's direction, and not its size. The other quantities are unchecked. No measured shift was compared for Be. No measured shift was compared for Nb.", "limits": "There is no silicon channel, gate metal or fixed charge, and the layer was put at the interface by hand. The potentials have no explicit long-range electrostatics. PET-MAD's energies favour large dipoles more than r²SCAN's do, so it probably exaggerates differences between layers. The slab's free faces can set its gap. The melt's height is fixed by an assumed volume for each oxide, which the added thickness mostly repeats.", "note": "This is one small glass. Its step scatters from glass to glass by 0.6 to 1.2 V, depending on the layer, so only the mean of many is a prediction. A state's shares are as the DFT code divides it among the atoms, and another division would give other shares.", "zero_of_the_shifts": "The blank only adds HfO₂ to HfO₂, which should shift nothing, yet its vacuum step lies 0.26 ± 0.05 V from that of the stack with no layer, for an unknown cause. So the zero of these shifts is unsure by about that much, and those from the blank were mostly more negative than the measured ones. This layer's mean shift is negative from the blank and positive from the stack with no layer, so the calculation doesn't show which way it moves a threshold.", "threshold_shift_of_all_cells_V": {"mean": -0.103, "standard_error": 0.074, "cells": 126, "mean_from_the_stack_with_no_layer": 0.166}, "r2SCAN": {"vacuum_step_hafnia_less_silica_eV": -1.512, "slab_gap_eV": 3.621, "highest_filled_state_shares": {"Si": 0.04, "O": 0.94, "Hf": 0.0, "Nb": 0.0, "Be": 0.02}, "lowest_empty_state_shares": {"Si": 0.01, "O": 0.31, "Hf": 0.04, "Nb": 0.64, "Be": 0.01}, "threshold_shift_V": 0.264, "largest_force_left_eV_per_angstrom": 0.076, "dopants": {"Be": {"effective_coordination_number": 3.1, "oxygen_bond_angstrom": 1.559, "share_of_its_oxygens_on_Si": 0.5, "share_of_its_oxygens_on_Hf": 0.42}, "Nb": {"effective_coordination_number": 4.65, "oxygen_bond_angstrom": 1.908, "share_of_its_oxygens_on_Si": 0.39, "share_of_its_oxygens_on_Hf": 0.5}}, "Si_O_Si_bridges": 41, "oxygens_on_one_Si": 14, "O_O_bonds": 0}, "structure_from_the_learned_potentials": {"cell_angstrom": [10.5, 10.5, 29.0], "elements": "Si O O O O O O Si O Si O O Si O Si Si O O O O O O O Si O Si Si Si O Si O O Si O Si O O O Si Si O O O O O O Si Si O O O O O O Si Si O O O O O Si Si O O O O Si O Si O Si Hf O O Hf O O Hf Hf Hf O O Hf O O Hf O O O O O O Hf Hf O O Hf O O O O O O O O Hf O O Hf O O Hf Hf O O Hf O O O O O O Hf O Hf O O O Hf O O O Hf Hf Hf Hf O O O O O Hf Hf O Nb O O O O Be O O O O Nb Be Be Nb O Be O O O Nb O", "tags": "1110101010101110100110010101011000111110100101100001110011010011010000012111122211122211212122121112111211122212212212112221211112122121212122221111111111111111111111", "positions_angstrom": [[5.919, 2.976, 10.892], [2.646, 9.751, 11.657], [0.634, 5.886, 13.477], [4.388, 4.452, 6.272], [2.193, 1.406, 13.126], [7.135, 4.186, 6.205], [1.218, 9.054, 9.75], [8.097, 5.47, 6.58], [4.349, 3.525, 10.686], [2.338, 1.19, 6.016], [3.613, 9.01, 9.275], [5.652, 2.505, 7.649], [4.953, 8.214, 9.688], [6.106, 2.637, 12.424], [9.856, 5.268, 12.584], [0.326, 8.301, 8.641], [8.624, 8.351, 11.768], [5.387, 7.601, 8.249], [7.51, 8.94, 7.183], [9.452, 9.621, 13.922], [3.247, 6.577, 12.68], [2.685, 3.723, 7.984], [7.8, 0.941, 7.773], [2.797, 4.051, 10.894], [9.202, 10.196, 5.627], [9.771, 0.217, 15.073], [0.176, 9.542, 5.959], [2.27, 5.547, 13.453], [9.549, 5.746, 5.879], [2.561, 9.94, 10.039], [8.572, 5.403, 13.534], [5.148, 8.707, 5.988], [6.307, 1.23, 8.421], [0.181, 9.492, 7.573], [3.015, 0.006, 13.023], [4.646, 0.413, 12.717], [9.427, 8.019, 9.379], [5.08, 8.431, 12.999], [7.308, 5.156, 9.333], [5.132, 10.328, 6.244], [7.424, 6.555, 10.149], [1.743, 5.409, 6.044], [5.978, 4.854, 8.486], [2.501, 5.534, 10.432], [0.517, 6.892, 7.851], [2.824, 1.012, 9.708], [5.652, 9.63, 12.176], [0.481, 6.482, 6.277], [0.49, 7.967, 5.491], [2.345, 2.781, 5.558], [3.814, 0.568, 5.698], [5.802, 9.341, 10.578], [4.7, 7.004, 10.676], [10.241, 3.702, 12.335], [2.765, 4.144, 6.414], [6.256, 7.944, 6.919], [6.175, 1.612, 9.976], [7.075, 10.167, 12.777], [8.501, 5.274, 8.156], [2.608, 5.719, 15.014], [6.557, 0.323, 5.581], [7.849, 10.387, 6.512], [8.188, 9.029, 13.148], [9.754, 6.058, 11.192], [1.267, 0.123, 5.387], [1.723, 3.078, 10.117], [5.297, 0.058, 7.87], [2.272, 2.344, 8.729], [1.971, 1.234, 7.6], [5.749, 4.013, 7.095], [7.004, 6.656, 6.3], [8.804, 7.258, 10.623], [10.0, 2.173, 23.178], [4.474, 0.352, 19.289], [7.295, 3.672, 20.0], [0.699, 5.559, 19.434], [2.329, 1.992, 18.192], [3.602, 3.921, 23.605], [2.16, 7.42, 22.083], [4.751, 5.67, 23.171], [0.41, 5.438, 16.001], [10.017, 0.741, 19.023], [7.123, 7.441, 19.886], [9.998, 5.672, 23.187], [6.0, 5.671, 21.586], [6.042, 0.42, 23.552], [0.825, 2.185, 19.511], [2.032, 3.972, 19.934], [8.851, 7.423, 23.613], [2.126, 9.677, 17.934], [8.854, 0.429, 23.613], [9.433, 8.862, 18.385], [8.852, 3.92, 23.608], [4.749, 9.167, 23.177], [0.697, 9.27, 19.352], [0.75, 9.165, 21.601], [6.379, 6.986, 16.402], [8.464, 4.115, 18.24], [10.018, 3.713, 19.466], [0.793, 3.923, 23.551], [4.533, 7.632, 19.665], [4.338, 4.056, 16.102], [8.894, 6.538, 16.096], [3.278, 9.169, 21.789], [0.932, 7.551, 16.14], [9.459, 6.076, 18.66], [7.959, 7.336, 17.89], [8.529, 2.173, 21.789], [0.794, 0.422, 23.551], [7.415, 7.422, 22.08], [5.685, 1.698, 14.874], [3.602, 7.42, 23.604], [10.001, 9.171, 23.188], [5.506, 5.891, 19.549], [8.528, 9.174, 21.802], [3.274, 5.67, 21.788], [8.311, 0.167, 18.084], [0.757, 2.171, 21.596], [7.355, 2.282, 17.773], [7.141, 0.472, 19.884], [0.748, 5.675, 21.6], [3.281, 2.169, 21.795], [6.043, 3.927, 23.552], [5.94, 2.211, 19.475], [3.603, 0.418, 23.608], [5.629, 9.22, 19.539], [5.438, 6.093, 14.201], [4.18, 5.726, 17.971], [1.567, 5.084, 17.626], [7.416, 0.423, 22.085], [1.421, 7.438, 19.812], [8.527, 5.673, 21.798], [6.042, 7.417, 23.547], [4.418, 6.268, 16.04], [7.413, 3.923, 22.08], [3.383, 3.806, 18.116], [4.749, 2.17, 23.184], [6.983, 5.492, 18.221], [6.003, 2.177, 21.601], [9.686, 4.074, 16.694], [0.792, 7.422, 23.561], [6.003, 9.166, 21.594], [2.164, 3.92, 22.079], [2.166, 0.419, 22.081], [2.424, 4.093, 12.592], [7.377, 6.203, 14.884], [3.671, 8.075, 16.262], [1.892, 0.378, 20.04], [2.726, 9.628, 14.32], [8.589, 0.357, 16.143], [4.725, 7.011, 13.136], [7.538, 7.879, 14.054], [7.047, 4.3, 15.669], [6.883, 9.196, 17.915], [0.653, 10.397, 15.802], [0.801, 2.653, 13.51], [2.954, 0.515, 18.756], [3.381, 6.521, 11.106], [5.886, 2.941, 16.173], [7.156, 3.986, 10.457], [5.606, 1.605, 13.346], [1.073, 3.679, 14.941], [4.862, 2.355, 17.742], [9.951, 1.579, 14.174], [2.029, 8.986, 16.072], [4.683, 3.917, 19.686]]}, "structure_after_r2SCAN": {"cell_angstrom": [10.5, 10.5, 29.0], "elements": "Si O O O O O O Si O Si O O Si O Si Si O O O O O O O Si O Si Si Si O Si O O Si O Si O O O Si Si O O O O O O Si Si O O O O O O Si Si O O O O O Si Si O O O O Si O Si O Si Hf O O Hf O O Hf Hf Hf O O Hf O O Hf O O O O O O Hf Hf O O Hf O O O O O O O O Hf O O Hf O O Hf Hf O O Hf O O O O O O Hf O Hf O O O Hf O O O Hf Hf Hf Hf O O O O O Hf Hf O Nb O O O O Be O O O O Nb Be Be Nb O Be O O O Nb O", "tags": "1110101010101110100110010101011000111110100101100001110011010011010000012111122211122211212122121112111211122212212212112221211112122121212122221111111111111111111111", "positions_angstrom": [[5.96, 2.916, 10.89], [2.688, 9.713, 11.686], [0.839, 5.814, 13.438], [4.388, 4.452, 6.272], [2.437, 1.312, 13.248], [7.135, 4.186, 6.205], [1.278, 9.018, 9.725], [8.097, 5.47, 6.58], [4.409, 3.475, 10.651], [2.338, 1.19, 6.016], [3.707, 9.04, 9.349], [5.652, 2.505, 7.649], [5.022, 8.193, 9.709], [6.137, 2.569, 12.422], [10.058, 5.185, 12.565], [0.326, 8.301, 8.641], [8.754, 8.13, 11.89], [5.387, 7.601, 8.249], [7.51, 8.94, 7.183], [9.679, 9.494, 13.919], [3.453, 6.468, 12.744], [2.685, 3.723, 7.984], [7.8, 0.941, 7.773], [2.875, 4.01, 10.904], [9.202, 10.196, 5.627], [10.034, 0.05, 15.097], [0.176, 9.542, 5.959], [2.455, 5.433, 13.485], [9.549, 5.746, 5.879], [2.594, 9.921, 10.067], [8.766, 5.36, 13.51], [5.148, 8.707, 5.988], [6.307, 1.23, 8.421], [0.181, 9.492, 7.573], [3.187, -0.119, 13.054], [4.82, 0.252, 12.718], [9.463, 8.007, 9.442], [5.342, 8.266, 12.988], [7.319, 5.12, 9.335], [5.132, 10.328, 6.244], [7.502, 6.476, 10.202], [1.743, 5.409, 6.044], [5.978, 4.854, 8.486], [2.584, 5.509, 10.503], [0.517, 6.892, 7.851], [2.796, 0.994, 9.72], [5.857, 9.498, 12.186], [0.481, 6.482, 6.277], [0.49, 7.967, 5.491], [2.345, 2.781, 5.558], [3.814, 0.568, 5.698], [5.962, 9.258, 10.58], [4.786, 6.956, 10.657], [10.405, 3.602, 12.377], [2.765, 4.144, 6.414], [6.256, 7.944, 6.919], [6.203, 1.555, 9.983], [7.276, 10.039, 12.796], [8.501, 5.274, 8.156], [2.818, 5.538, 15.045], [6.557, 0.323, 5.581], [7.849, 10.387, 6.512], [8.365, 8.894, 13.233], [9.893, 5.926, 11.144], [1.267, 0.123, 5.387], [1.768, 3.081, 10.128], [5.297, 0.058, 7.87], [2.272, 2.344, 8.729], [1.971, 1.234, 7.6], [5.749, 4.013, 7.095], [7.004, 6.656, 6.3], [8.909, 7.139, 10.657], [10.272, 1.895, 23.211], [4.759, 0.084, 19.305], [7.564, 3.405, 20.044], [0.988, 5.289, 19.469], [2.616, 1.718, 18.221], [3.874, 3.643, 23.637], [2.431, 7.142, 22.116], [5.022, 5.392, 23.204], [0.625, 5.236, 16.091], [10.307, 0.465, 19.068], [7.408, 7.172, 19.921], [10.27, 5.394, 23.219], [6.272, 5.393, 21.619], [6.314, 0.142, 23.585], [1.113, 1.908, 19.545], [2.319, 3.697, 19.96], [9.122, 7.145, 23.646], [2.399, 9.432, 17.948], [9.125, 0.151, 23.645], [9.716, 8.6, 18.422], [9.123, 3.642, 23.641], [5.02, 8.889, 23.209], [0.988, 8.999, 19.374], [1.021, 8.887, 21.634], [6.604, 6.733, 16.483], [8.746, 3.839, 18.3], [10.314, 3.443, 19.496], [1.065, 3.645, 23.584], [4.831, 7.356, 19.706], [4.586, 3.815, 16.11], [9.13, 6.318, 16.126], [3.549, 8.891, 21.822], [1.173, 7.365, 16.17], [9.772, 5.816, 18.653], [8.236, 7.074, 17.922], [8.801, 1.895, 21.822], [1.065, 0.144, 23.584], [7.687, 7.144, 22.112], [5.921, 1.507, 14.852], [3.873, 7.142, 23.636], [10.272, 8.893, 23.221], [5.791, 5.602, 19.578], [8.8, 8.896, 21.835], [3.546, 5.392, 21.82], [8.604, -0.109, 18.124], [1.028, 1.893, 21.628], [7.63, 2.046, 17.8], [7.424, 0.202, 19.911], [1.02, 5.397, 21.632], [3.552, 1.891, 21.827], [6.314, 3.649, 23.584], [6.218, 1.943, 19.487], [3.874, 0.14, 23.64], [5.92, 8.946, 19.569], [5.66, 5.948, 14.234], [4.456, 5.459, 18.014], [1.836, 4.827, 17.655], [7.688, 0.145, 22.117], [1.699, 7.17, 19.844], [8.799, 5.395, 21.831], [6.313, 7.139, 23.58], [4.648, 6.041, 16.087], [7.685, 3.645, 22.112], [3.666, 3.536, 18.141], [5.02, 1.892, 23.216], [7.275, 5.22, 18.26], [6.274, 1.899, 21.634], [9.919, 3.833, 16.721], [1.064, 7.144, 23.594], [6.274, 8.888, 21.627], [2.436, 3.642, 22.111], [2.437, 0.141, 22.113], [2.586, 3.994, 12.605], [7.591, 6.056, 14.905], [3.921, 7.851, 16.258], [2.188, 0.104, 20.069], [2.97, 9.439, 14.321], [8.867, 0.149, 16.193], [4.921, 6.879, 13.207], [7.731, 7.816, 14.24], [7.27, 4.111, 15.633], [7.174, 8.931, 17.95], [0.917, 10.201, 15.811], [0.999, 2.542, 13.524], [3.233, 0.243, 18.784], [3.504, 6.468, 11.164], [6.159, 2.729, 16.16], [7.188, 3.918, 10.425], [5.746, 1.476, 13.328], [1.266, 3.577, 14.941], [5.151, 2.118, 17.748], [10.196, 1.44, 14.239], [2.282, 8.784, 16.074], [4.956, 3.636, 19.723]]}, "run_times": ["melt and quench of 2 cells with the learned potential PET-MAD, 64 runs (166 atoms): 3,505 to 8,430 s each on 4 vCPUs (AMD EPYC).", "r²SCAN relaxation, 128 runs (166 atoms): 115 to 928 s each on 16 vCPUs (AMD EPYC, Intel Xeon).", "HSE06 single point, 4 runs (166 atoms): 408 to 660 s each on 16 vCPUs (AMD EPYC, Intel Xeon)."]}